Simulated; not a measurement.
{"formula": "C17H17BrO5", "space_group": "P2_1", "property": "effective masses", "method": {"name": "r²SCAN+rVV10 without spin–orbit coupling or phonons, as the bare bands' conductivity masses, averaged over each edge's carriers at 300 K", "program": "The DFT code and BoltzTraP2 26.3.1"}, "notes": ["A carrier's mass is the harmonic mean over directions.", "The distance to the next band is the least at one k-point, among the states within 0.1 eV of the edge.", "A density-of-states mass gives the effective density of states at 300 K, and can lie under the conductivity mass where a band isn't parabolic.", "Values are capped at 50 mₑ. A heavier mass is only rough, and the interpolation's noise can make it far too light.", "Coordinates of k are in the reciprocal axes of the conventional cell.", "The remaining notes are on the crystal's structure and ground state.", "In a crystal of molecules, the gap in r²SCAN+rVV10 was typically 35 to 45% narrower than by G₀W₀ in our tests."], "values": {"electron_mass_mₑ": 7.0, "electron_masses_by_direction_mₑ": {"along b": 5.7, "along [10−1]": 6.3, "at 27° from [101]": 11}, "electron_density_of_states_mass_mₑ": 4.4, "effective_density_of_conduction_states_at_300_K_per_cm3": 2.3e+20, "conduction_bottom_at": "zone-boundary point k = (0.5, 0, −0.5)", "distance_to_the_next_conduction_band_eV": 0.0, "hole_mass_mₑ": 34, "hole_masses_by_direction_mₑ": {"at 2° from c": 25, "along b": 30, "at 2° from the normal to the bc plane": "over 50"}, "hole_density_of_states_mass_mₑ": 18, "effective_density_of_valence_states_at_300_K_per_cm3": 1.9e+21, "valence_top_at": "zone-boundary point k = (0.5, 0, −0.5)", "distance_to_the_next_valence_band_eV": 0.0}, "structure": {"cell": {"a": 7.282, "b": 9.179, "c": 11.758, "beta": 107.71}, "sites": [["C", "2a", 0.0074, 0, 0.1751], ["C", "2a", 0.015, 0.2721, 0.7219], ["C", "2a", 0.0363, 0.4259, 0.7367], ["C", "2a", 0.0424, 0.6922, 0.1813], ["C", "2a", 0.0791, 0.8114, 0.6774], ["C", "2a", 0.0809, 0.9337, 0.0831], ["C", "2a", 0.1017, 0.5311, 0.659], ["C", "2a", 0.1362, 0.6697, 0.7409], ["C", "2a", 0.1668, 0.7835, 0.1244], ["C", "2a", 0.2969, 0.4848, 0.6465], ["C", "2a", 0.3901, 0.3257, 0.2015], ["C", "2a", 0.3983, 0.3275, 0.321], ["C", "2a", 0.4479, 0.0619, 0.6543], ["C", "2a", 0.4552, 0.0624, 0.7736], ["C", "2a", 0.4642, 0.4438, 0.1559], ["C", "2a", 0.4788, 0.4453, 0.3941], ["C", "2a", 0.4923, 0.4446, 0.5232], ["H", "2a", 0.0081, 0.0993, 0.5091], ["H", "2a", 0.0402, 0.4264, 0.9999], ["H", "2a", 0.0669, 0.3085, 0.3835], ["H", "2a", 0.0934, 0.1607, 0.8859], ["H", "2a", 0.0917, 0.9002, 0.741], ["H", "2a", 0.1159, 0.5915, 0.2192], ["H", "2a", 0.175, 0.8358, 0.6244], ["H", "2a", 0.1881, 1.0047, 0.0637], ["H", "2a", 0.1902, 0.7252, 0.0491], ["H", "2a", 0.286, 0.6702, 0.7976], ["H", "2a", 0.3076, 0.8, 0.1901], ["H", "2a", 0.3292, 0.2333, 0.1455], ["H", "2a", 0.3414, 0.2355, 0.3574], ["H", "2a", 0.3758, 0.1508, 0.5975], ["H", "2a", 0.3969, 0.1533, 0.8102], ["H", "2a", 0.3986, 0.0206, 0.426], ["H", "2a", 0.4718, 0.8369, 0.4369], ["O", "2a", 0.0251, 0.6425, 0.8256], ["O", "2a", 0.047, 0.0452, 0.4486], ["O", "2a", 0.0509, 0.2072, 0.6391], ["O", "2a", 0.3047, 0.4867, 0.5348], ["O", "2a", 0.4335, 0.4543, 0.7322], ["Br", "2a", 0.4596, 0.4407, 0.9935]], "relaxed_in": "r²SCAN+rVV10", "starting_structure": "a measured one from the Crystallography Open Database"}, "ground_state": {"method": "r²SCAN+rVV10", "program": "dft", "energy_above_hull_meV_per_atom": 213, "magnetic_order": "none"}, "notes_on_the_results": {"notes": ["Holes, whose edge lies at the zone-boundary point k = (0.5, 0, −0.5): 24.7 mₑ at 2° from c, 30.5 along b and 73 at 2° from the normal to the bc plane, with a harmonic mean of 34.5. Their density-of-states mass, with all bands and valleys, is 17.8 mₑ. At the edge's own wavevector, the next band lies 0.01 eV lower. Among the states within 0.1 eV of the edge, that vertical distance falls to zero."], "on_the_method": {"known_error": "We have no test on crystals of molecules or on bands as narrow as its electrons' and holes', whose masses depend strongly on the functional, and whose real carriers often hop as small polarons."}}, "run_times": {"this_property": ["r²SCAN+rVV10 single point with band energies, 5 runs (80 atoms, 16 k-points): from 16 s (bands at 26 k-points) to 9.1 min (bands at 320 k-points) on 16 vCPUs, summing to 20 min.", "BoltzTraP2, band interpolation and Boltzmann transport (80 atoms, 9 bands, 179 irreducible k-points): 5 s on 4 vCPUs (Intel Xeon).", "Together these used 5.3 vCPU-hours."]}}